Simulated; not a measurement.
{"formula": "Pd2Ge", "space_group": "I4/mmm", "property": "electric field gradients and quadrupole couplings", "method": {"name": "r²SCAN", "program": "our DFT code", "known_error": "In our tests on 74 crystals, 83 quadrupole couplings of various elements lay typically 10% from the measured ones, and within 25% four times in five, though small ones can be far off."}, "notes": ["The gradients are for atoms at rest. Vzz is the tensor's principal value of largest size. A coupling is the size of eQVzz/h, for the isotope's tabulated quadrupole moment Q (Stone, IAEA, INDC(NDS)-0833, 2021).", "The gradient at Pd is what is left of large parts that cancel. In our repeats of gradients over 0.3 × 10²¹ V/m² that passed our other checks, our DFT code's and VASP's sizes differed by over a quarter at 3 of 36 sites of Pd and 12 of 55 of Pt."], "caution": "Some of these results are doubtful; see the notes after them.", "values": {"sites": {"Pd": {"Vzz_1e21_V_per_m2": 2.42, "asymmetry": 0.0, "isotope": "105Pd", "quadrupole_coupling_size_MHz": 38.5, "highest_NQR_line_MHz": 11.6}, "Ge": {"Vzz_1e21_V_per_m2": -4.05, "asymmetry": 0.0, "Vzz_axis": "along c", "isotope": "73Ge", "quadrupole_coupling_size_MHz": 19.2, "highest_NQR_line_MHz": 3.2}}}, "structure": {"cell": {"a": 3.997, "c": 6.173}, "sites": [["Pd", "4d", 0, 0.5, 0.25], ["Ge", "2a", 0, 0, 0]], "relaxed_in": "r²SCAN", "starting_structure": "a calculated one from the Alexandria database"}, "ground_state": {"method": "r²SCAN", "program": "our DFT code", "energy_above_hull_meV_per_atom": 79, "magnetic_order": "none"}, "notes_on_the_results": {"notes": ["By Löwdin's projections, Ge's p orbital along the axis of Vzz holds 1.01 electrons, and the two across it 0.91 each on average. These counts move charge from anions to cations, so they compare only between sites with like neighbours, and to about 0.03 electron. In our tests an imbalance of under 0.2 electron followed the gradient poorly.", "At Pd, a coarser mesh of k-points may change the gradient by up to a quarter, or by 0.04 × 10²¹ V/m² where it is small.", "The remaining notes are on the crystal's structure and ground state.", "The crystal lies 79 meV per atom above another structure of this formula, one from the Materials Project in space group P-62m."]}, "run_times": {"this_property": ["Our DFT code, r²SCAN single point with electric field gradients (3 atoms, 28×28×28 k-mesh): 13 s on 16 vCPUs (AMD EPYC).", "Our DFT code, r²SCAN single point with electric field gradients (3 atoms, 8,192 k-points): 18 s on 4 vCPUs (AMD EPYC).", "Our DFT code, r²SCAN single point (3 atoms, 17×17×17 k-mesh): 17 s on 4 vCPUs (AMD EPYC).", "Together these used 5.8 vCPU-minutes."]}}